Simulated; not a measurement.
{"conductor": "CoSi2 (fluorite)", "space_group": "Fm-3m (225)", "shape": "a free-standing (111) film with both faces ending in Si that, as cut, lies 1.53 Å above the next layer, of Si", "atoms_in_the_bare_cut's_repeat": "Co9Si20", "nominal_thickness_nm_at_r²SCAN's_lattice": 2.97, "series": ["The (111) films of CoSi2 (fluorite) with both faces ending in Si that, as cut, lies 1.53 Å above the next layer, of Si", "Conductors' bare films of about 3 nm in thickness"], "about": "The ballistic conductance counts the channels that are open along the current, with the atoms at rest. It's the most that this perfect periodic structure could pass, with ideal contacts, and isn't a resistivity: a real line conducts far less once it's longer than a mean free path, and roughness can scatter its surface's states most.", "method": "Plane-wave PAW DFT in VASP, in r²SCAN, PBEsol and RPBE, at 450 eV, with the datasets Si and Co, about 15 Å of vacuum and no dipole correction. The structure is r²SCAN's, and in PBEsol and RPBE it's scaled evenly to that method's own bulk volume, without being relaxed again. The self-consistent run, which gives the work function, has a Gaussian smearing of 0.06 eV, and k-points that span 60 Å or more. In its fixed potential we took the bands and their slopes at 721 k-points in r²SCAN, on a mesh that is 3 times as fine near the Fermi level. Our own script then continued each level linearly across its cell of that mesh, found the chemical potential at 300 K, and averaged the number of open channels over the electrons' energies. The bulk's values are calculated likewise, along the same direction. The nominal thickness is that of a layer that holds the conductor's atoms at the bulk's mean volume for an atom. The excess energy is at 0 K, over as much of the bulk crystal as its atoms make, with the rest as diamond Si. That is a lower bound, as the conductor may form a richer compound before it can stand beside that element. 1 fΩ m² is 10⁻¹⁵ Ω m², and one quantum is 77.5 µS.", "structure_found_by": "It's a flat cut through the crystal. It keeps r²SCAN's bulk lattice along its plane, in the shortest repeat. PBEsol relaxed all its atoms, both as cut and from a shaken start with no symmetry. The shaken one ended no lower, to within 9 meV, so r²SCAN then relaxed the other. Longer repeats and other packings weren't searched, so it needn't be the lowest form, and a real film might reconstruct or break up. r²SCAN's relaxation has 0.1 eV of smearing, and k-points that span 40 Å or more. With those it also tried a start with parallel moments and one with mixed signs. No moment of 0.1 μB stayed that lowers the cell by 3 meV, so the final runs start with no spin.", "tests": "Our sums gave free electrons' exact conductance within 1% in one, two and three dimensions, but they can miscount at a node or a small gap, usually upwards, unless the mesh there is very fine. Several metals' bulk conductances are within about 1% of those that a second code, our DFT code, gave by another method, and CoSi's and CuAl2's within 3%. A finer mesh moved most tested bulks' by at most about 1%. In seven films, of Cu, Ru, Mo, NiAl, MoP, CoSi and NbAs, a cutoff of 600 eV, 5 Å more vacuum, denser k-points or a finer mesh for the bands moved r²SCAN's conductance by at most 1.1%, its excess energy by 0.4% and its work function by 0.03 eV (0.7%). ", "lab_check": "The conductance hasn't been checked against measurements. The work functions missed our check, on 24 clean faces of ten elements, in films of 1.5 nm or more, against Derry, Kern and Worth's recommended values (as arXiv:1902.07811 quotes them). On average r²SCAN's were 0.28 eV (5.9%) off, PBEsol's 0.20 eV (4.2%) and RPBE's 0.41 eV (8.7%), mostly too low, where our mark was 5%. Their changes between faces were 38 to 43% off, against a mark of 35%, though about 89% had the right sign.", "results": {"r²SCAN": {"ballistic_conductance_along": {"[10-1]": {"in_quanta_of_2e2_over_h_per_nm_of_width": 28.4, "per_area_of_the_cross_section_per_fOhm_m2": 0.741, "the_bulk's_per_fOhm_m2": 0.799, "over_the_bulk's": 0.928, "quanta_with_the_chemical_potential_shifted_by_eV": {"-0.2": 31.3, "-0.1": 29.6, "+0.1": 27.0, "+0.2": 25.4}, "conductivity_over_the_bulk's_if_all_states_had_one_lifetime": 0.76}, "[1-21]": {"in_quanta_of_2e2_over_h_per_nm_of_width": 28.3, "per_area_of_the_cross_section_per_fOhm_m2": 0.739, "the_bulk's_per_fOhm_m2": 0.812, "over_the_bulk's": 0.91, "quanta_with_the_chemical_potential_shifted_by_eV": {"-0.2": 31.4, "-0.1": 29.6, "+0.1": 27.0, "+0.2": 25.6}, "conductivity_over_the_bulk's_if_all_states_had_one_lifetime": 0.76}}, "density_of_states_at_the_chemical_potential_per_eV_and_atom_of_the_conductor": 0.339, "the_bulk's_density_of_states": 0.32, "work_function_eV": 5.72, "excess_energy_eV_per_atom": 0.108, "excess_energy_per_nominal_surface_J_m2": 2.06}, "PBEsol": {"lengths_scaled_by": 0.9999, "ballistic_conductance_along": {"[10-1]": {"in_quanta_of_2e2_over_h_per_nm_of_width": 29.1, "per_area_of_the_cross_section_per_fOhm_m2": 0.76, "the_bulk's_per_fOhm_m2": 0.804, "over_the_bulk's": 0.945, "quanta_with_the_chemical_potential_shifted_by_eV": {"-0.2": 31.9, "-0.1": 30.1, "+0.1": 27.3, "+0.2": 25.6}, "conductivity_over_the_bulk's_if_all_states_had_one_lifetime": 0.743}, "[1-21]": {"in_quanta_of_2e2_over_h_per_nm_of_width": 29.1, "per_area_of_the_cross_section_per_fOhm_m2": 0.76, "the_bulk's_per_fOhm_m2": 0.819, "over_the_bulk's": 0.928, "quanta_with_the_chemical_potential_shifted_by_eV": {"-0.2": 32.0, "-0.1": 30.2, "+0.1": 27.3, "+0.2": 25.8}, "conductivity_over_the_bulk's_if_all_states_had_one_lifetime": 0.743}}, "density_of_states_at_the_chemical_potential_per_eV_and_atom_of_the_conductor": 0.376, "the_bulk's_density_of_states": 0.337, "work_function_eV": 5.59, "excess_energy_eV_per_atom": 0.101, "excess_energy_per_nominal_surface_J_m2": 1.92}, "RPBE": {"lengths_scaled_by": 1.0134, "ballistic_conductance_along": {"[10-1]": {"in_quanta_of_2e2_over_h_per_nm_of_width": 28.2, "per_area_of_the_cross_section_per_fOhm_m2": 0.727, "the_bulk's_per_fOhm_m2": 0.783, "over_the_bulk's": 0.928, "quanta_with_the_chemical_potential_shifted_by_eV": {"-0.2": 31.6, "-0.1": 29.5, "+0.1": 26.5, "+0.2": 24.9}, "conductivity_over_the_bulk's_if_all_states_had_one_lifetime": 0.731}, "[1-21]": {"in_quanta_of_2e2_over_h_per_nm_of_width": 28.2, "per_area_of_the_cross_section_per_fOhm_m2": 0.726, "the_bulk's_per_fOhm_m2": 0.798, "over_the_bulk's": 0.91, "quanta_with_the_chemical_potential_shifted_by_eV": {"-0.2": 31.7, "-0.1": 29.5, "+0.1": 26.5, "+0.2": 25.2}, "conductivity_over_the_bulk's_if_all_states_had_one_lifetime": 0.731}}, "density_of_states_at_the_chemical_potential_per_eV_and_atom_of_the_conductor": 0.391, "the_bulk's_density_of_states": 0.354, "work_function_eV": 5.43, "excess_energy_eV_per_atom": 0.09, "excess_energy_per_nominal_surface_J_m2": 1.66}}, "agreement_on_the_conductance_per_area": {"[10-1]": {"range_across_methods_as_percent_of_their_mean": 4, "it_is": "below the bulk's in every method"}, "[1-21]": {"range_across_methods_as_percent_of_their_mean": 5, "it_is": "below the bulk's in every method"}}, "inside_the_film": {"about": "In r²SCAN. The shares of the conductance along [10-1] weigh each state by its projections on the atoms' spheres, which favour d orbitals.", "layers": 29, "spacings_of_the_top_layers_in_the_bulk_and_here_A": [[1.534, 1.421], [0.767, 0.863], [0.767, 0.827]], "percent_of_the_conductance_by_layer_from_the_top": [["Si", 2.0], ["Si", 1.4], ["Co", 8.6], ["Si", 1.1], ["Si", 1.0], ["Co", 7.9], ["Si", 1.1], ["Si", 1.2], ["Co", 8.7], ["Si", 1.1], ["Si", 1.2], ["Co", 8.6], ["Si", 1.2], ["Si", 1.1], ["Co", 7.9], ["Si", 1.1], ["Si", 1.2], ["Co", 8.6], ["Si", 1.1], ["Si", 1.1], ["Co", 8.7], ["Si", 1.2], ["Si", 1.1], ["Co", 7.9], ["Si", 1.0], ["Si", 1.1], ["Co", 8.6], ["Si", 1.4], ["Si", 2.0]], "surface_states": {"about": "States with over three quarters of their weight within 5 Å of the outermost atoms. We haven't tested which of them are topological.", "percent_of_the_conductance": 2, "percent_of_the_atoms_that_lie_there": 34}}, "structure_in_r²SCAN": {"repeat_A": [[3.757, 0.0, 0.0], [1.8785, 3.2536, 0.0]], "currents'_directions": {"[10-1]": [1.0, 0.0, 0.0], "[1-21]": [0.0, -1.0, 0.0]}, "atoms_A": [["Si", 3.757, 2.169, 7.477], ["Si", 0.0, 0.0, 8.898], ["Co", 3.757, 2.169, 9.76], ["Si", 1.878, 1.085, 10.588], ["Si", 3.757, 2.169, 12.067], ["Co", 1.878, 1.085, 12.877], ["Si", 0.0, 0.0, 13.621], ["Si", 1.878, 1.085, 15.169], ["Co", 0.0, 0.0, 15.928], ["Si", 3.757, 2.169, 16.69], ["Si", 0.0, 0.0, 18.229], ["Co", 3.757, 2.169, 18.988], ["Si", 1.878, 1.085, 19.753], ["Si", 3.757, 2.169, 21.29], ["Co", 1.878, 1.085, 22.05], ["Si", 0.0, 0.0, 22.81], ["Si", 1.878, 1.085, 24.347], ["Co", 0.0, 0.0, 25.112], ["Si", 3.757, 2.169, 25.871], ["Si", 0.0, 0.0, 27.41], ["Co", 3.757, 2.169, 28.172], ["Si", 1.878, 1.085, 28.931], ["Si", 3.757, 2.169, 30.479], ["Co", 1.878, 1.085, 31.223], ["Si", 0.0, 0.0, 32.033], ["Si", 1.878, 1.085, 33.512], ["Co", 0.0, 0.0, 34.34], ["Si", 3.757, 2.169, 35.202], ["Si", 0.0, 0.0, 36.623]]}, "run_times": ["r²SCAN relaxation of a bulk crystal, in VASP, 4 runs (2 to 3 atoms): 14 to 49 s each on 16 vCPUs (AMD EPYC, Intel Xeon).", "r²SCAN bands of a bulk crystal, in VASP (3 atoms): 301 s on 32 vCPUs (AMD EPYC).", "PBEsol relaxation of a bulk crystal, in VASP, 4 runs (2 to 3 atoms): 5 to 26 s each on 16 vCPUs (AMD EPYC, Intel Xeon).", "PBEsol bands of a bulk crystal, in VASP (3 atoms): 138 s on 32 vCPUs (AMD EPYC).", "RPBE relaxation of a bulk crystal, in VASP, 4 runs (2 to 3 atoms): 9 to 20 s each on 16 vCPUs (AMD EPYC, Intel Xeon).", "RPBE bands of a bulk crystal, in VASP (3 atoms): 169 s on 32 vCPUs (AMD EPYC).", "PBEsol relaxation of a film, in VASP, 2 runs (29 atoms): 222 to 756 s each on 32 vCPUs (AMD EPYC).", "r²SCAN relaxation of a film, in VASP (29 atoms): 700 s on 32 vCPUs (AMD EPYC).", "r²SCAN single point of a film, in VASP, 2 runs (29 atoms): 1,038 to 1,162 s each on 32 vCPUs (AMD EPYC).", "r²SCAN bands of a film, in VASP (29 atoms): 11,121 s on 32 vCPUs (Intel Xeon).", "r²SCAN single point of a bulk crystal, in VASP, 2 runs (2 to 3 atoms): 27 to 129 s each on 16 vCPUs (AMD EPYC).", "PBEsol bands of a film, in VASP (29 atoms): 3,661 s on 32 vCPUs (AMD EPYC).", "PBEsol single point of a bulk crystal, in VASP, 2 runs (2 to 3 atoms): 9 to 29 s each on 16 vCPUs (AMD EPYC, Intel Xeon).", "RPBE bands of a film, in VASP (29 atoms): 4,211 s on 32 vCPUs (AMD EPYC).", "RPBE single point of a bulk crystal, in VASP, 2 runs (2 to 3 atoms): 9 to 45 s each on 16 vCPUs (AMD EPYC)."]}